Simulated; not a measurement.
{"formula": "La2PbSb", "space_group": "Cmcm", "property": "electric field gradients and quadrupole couplings", "method": {"name": "r²SCAN+rVV10", "program": "dft", "known_error": "In our tests on 74 crystals, 83 quadrupole couplings of various elements lay typically 10% from the measured ones, and within 25% four times in five, though small ones can be far off."}, "notes": ["The gradients are for atoms at rest. Vzz is the tensor's principal value of largest size. A coupling is the size of eQVzz/h, for the isotope's tabulated quadrupole moment Q (Stone, IAEA, INDC(NDS)-0833, 2021). A site's number counts its element's sites in the structure's order.", "Spin–orbit coupling is left out, which can move the gradients at and beside Pb and Sb. In our tests it moved some heavy elements' by next to nothing, and Bi's in Bi₂Se₃ by over half.", "We haven't compared a gradient at Pb with measurement, so the known error doesn't cover it."], "caution": "Some of these results are doubtful; see the notes after them.", "values": {"sites": {"La1": {"Vzz_1e21_V_per_m2": -1.2, "asymmetry": 0.44, "isotope": "139La", "quadrupole_coupling_size_MHz": 5.98, "highest_NQR_line_MHz": 1.26}, "La2": {"Vzz_1e21_V_per_m2": 4.27, "asymmetry": 0.09, "isotope": "139La", "quadrupole_coupling_size_MHz": 21.3, "highest_NQR_line_MHz": 4.55}, "Pb": {"Vzz_1e21_V_per_m2": -44.4, "asymmetry": 0.35}, "Sb": {"Vzz_1e21_V_per_m2": -3.9, "asymmetry": 0.04, "Vzz_axis": "along b (towards a neighbouring La)", "isotope": "121Sb", "quadrupole_coupling_size_MHz": 51.3, "highest_NQR_line_MHz": 15.4}}}, "structure": {"cell": {"a": 4.716, "b": 25.314, "c": 4.573}, "sites": [["La", "4c", 0, 0.0636, 0.25], ["La", "4c", 0, 0.3142, 0.25], ["Pb", "4c", 0, 0.4538, 0.25], ["Sb", "4c", 0, 0.1877, 0.25]], "relaxed_in": "r²SCAN+rVV10", "starting_structure": "a calculated one from the Alexandria database"}, "ground_state": {"method": "r²SCAN+rVV10", "program": "dft", "energy_above_hull_meV_per_atom": 3, "magnetic_order": "none"}, "notes_on_the_results": {"notes": ["By Löwdin's projections, Sb's p orbital along the axis of Vzz holds 1.29 electrons, and the two across it 1.30 each on average. These counts move charge from anions to cations, so they compare only between sites with like neighbours, and to about 0.03 electron. In our tests an imbalance of under 0.2 electron followed the gradient poorly.", "At La1, La2 and Pb, a coarser mesh of k-points may change the gradient by up to a quarter, or by 0.04 × 10²¹ V/m² where it is small."]}, "run_times": {"this_property": ["r²SCAN+rVV10 single point with electric field gradients, 2 runs (8 atoms): 20 s (704 k-points) and 30 s (1,440 k-points) on 16 vCPUs (Intel Xeon).", "r²SCAN+rVV10 single point (8 atoms, 324 k-points): 27 s on 16 vCPUs (Intel Xeon).", "Together these used 21 vCPU-minutes."]}}